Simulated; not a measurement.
{"formula": "ScIr6Si4", "space_group": "P-6m2", "property": "optical response and colour of a metal", "method": {"name": "r²SCAN", "program": "dft", "known_error": "In our tests on 21 metals, its reflectance near 633 nm missed the measured one by 4 percentage points in the median, but by 19 to 28 in copper, TiN and AuAl₂, and in an earlier test by 38 in VN."}, "notes": ["The spectrum is that of independent particles, without local fields or spin–orbit coupling. The free electrons' damping isn't calculated, but taken as 0.1 eV. The transitions between bands are smeared by 0.1 eV, and their lifetimes, which would smooth peaks and dips, are left out.", "A reflectance is a flat surface's at normal incidence, and the colour is that of its mirror reflection in daylight. They and ε are means over polarisations. The film is free-standing and has that mean ε, and the sunlight is AM1.5G. The sphere is far smaller than the wavelength, and a value for a range is a mean over photon energy.", "The lowest plasmon is taken as the first energy at which ε₁ rises through zero with an ε₂ under 2, or under 5 if that zero is sharp. The strongest peak of energy loss can lie far higher. Over 8 eV ε₁ often grazes zero, so the plasmon can be many eV wide, and another zero could have counted. Its energy hasn't been tested against measurement."], "structure": {"cell": {"a": 6.975, "c": 3.756}, "sites": [["Sc", "1a", 0, 0, 0], ["Ir", "3j", 0.5334, 0.4666, 0], ["Ir", "3k", 0.1956, 0.8044, 0.5], ["Si", "1c", "1/3", "2/3", 0], ["Si", "3k", 0.8058, 0.1942, 0.5]], "relaxed_in": "r²SCAN", "starting_structure": "a guess, made by putting other elements into another crystal's structure, and relaxing or resizing it with learned potentials"}, "values": {"unscreened_plasma_energy_of_free_electrons_eV": 2.67, "least_unscreened_plasma_energy_over_polarisations_eV": 2.35, "polarisation_of_plasmon_and_onset": "along c", "lowest_plasmon_eV": 23.71, "interband_onset_eV": null, "reflectance_percent": {"450 nm": 44, "550 nm": 49, "633 nm": 53, "650 nm": 53}, "permittivity_at_633_nm": {"ε1": 6.4, "ε2": 24}, "interband_ε2": {"0.5 eV": 42, "0.75 eV": 34, "1 eV": 25, "1.25 eV": 18, "1.5 eV": 20, "2 eV": 23, "3 eV": 15, "5 eV": 11}, "colour_CIELAB": {"L*": 76, "a*": 1, "b*": 5, "C*": 5}, "sunlight_absorbed_by_an_opaque_piece_percent": 49, "daylight_through_a_10_nm_film_percent": 23, "width_of_hyperbolic_range_eV": 0.0, "absorption_of_a_small_sphere_in_water_um2_per_um3": {"400 to 700 nm": 12, "700 to 1350 nm": 4.4}, "mean_interband_ε2_from_800_to_2500_nm": 27}, "ground_state": {"method": "r²SCAN", "program": "dft", "energy_above_hull_meV_per_atom": 8, "magnetic_order": "none"}, "notes_on_the_results": {"notes": ["The free electrons' plasma energy is 2.67 eV (2.4 across c and 3.2 along c). The plasmon is given for light polarised along c, where the crystal conducts best. That polarisation's ε₁ first rises through zero at 0.83 eV, but with an ε₂ of 24 that is too damped to count as a plasmon. The lowest zero that is sharp, or has little loss, is the plasmon at 23.71 eV.", "Up to 8 eV, the mean ε₂ of the transitions between bands has a local peak of 25 at 1.8 eV. For light polarised along c, the ε₂ of the transitions between bands is already over 1 at 0.3 eV, the lowest energy that is looked at, so no onset is given. A clear window, in which it stays under 1 just above the plasmon, is looked for only where the plasmon lies under 5 eV.", "At 633 nm, depending on the polarisation, it reflects 55% across c and 50% along c, a contrast of 5 points.", "The absorption of a small sphere of it in water has no strong, clear peak between 0.5 and 5 eV, but rises to 35 μm² per μm³ by 5 eV. The sphere's plasmon needs ε₁ near −3.5 and a small ε₂.", "From 6.84 eV to 7.37 eV, ε₁ is negative for one polarisation and positive for another, and that is the widest of several such stretches. But to count as hyperbolic it has to be larger in size than ε₂ in both, and no such range is 0.05 eV wide. Within that stretch it comes nearest at 7.04 eV, where ε is 1.0 + 8.2i across c and −0.54 + 8.2i along c."]}, "run_times": {"this_property": ["r²SCAN single point with independent-particle optics (11 atoms, 588 k-points, 149 bands, k·p interpolation between the k-points): 1.9 min on 4 vCPUs (AMD EPYC)."]}}